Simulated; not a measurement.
{"formula": "MgZn2O3", "space_group": "Cc", "property": "vacancy", "of": {"defect": "O vacancy", "site": ["O", "4a", 0.3742, 0.0837, 0.1265], "charge": 0}, "method": {"name": "r²SCAN supercell, relaxed in a fixed cell", "program": "dft", "known_error": "In 25 pure metals the vacancy's energy was 0.3 eV from the measured one on average and up to 1.1 eV off, and O's in twelve oxides 0.8 eV and up to 1.9; no alloy or metallic compound was checked, and of magnetic compounds only two oxides, whose O vacancies were 0.3 and 0.9 eV too high."}, "notes": ["It is in a supercell of 96 atoms that repeats every 11.2 Å.", "In the compound the chemical potential of O is at most its element's, and wherever it is lower, the vacancy costs less by as much.", "Only the neutral defect was calculated, though in a crystal with a gap a charged one may cost less.", "An element's sites are numbered in the order in which the structure lists them.", "The remaining notes are on the crystal's structure and ground state.", "The gap of an oxide of Zn, Cd, In or tetravalent Sn in r²SCAN is often half the real one."], "values": {"formation_energy_with_its_atom_put_in_its_element_eV": 4.57, "the_same_with_no_atom_moved_eV": 4.88, "element_as": "O₂ molecules", "change_of_net_moment_muB": 0.0}, "structure": {"cell": {"a": 5.576, "b": 9.65, "c": 5.587, "beta": 109.62}, "sites": [["Mg", "4a", 0, 0.0844, 0], ["Zn", "4a", 0.0005, 0.2495, 0.5022], ["Zn", "4a", 0.0031, 0.4174, 0.0023], ["O", "4a", 0.3742, 0.0837, 0.1265], ["O", "4a", 0.377, 0.25, 0.6264], ["O", "4a", 0.3783, 0.4184, 0.1275]], "relaxed_in": "r²SCAN", "starting_structure": "a calculated one from the Alexandria database"}, "ground_state": {"method": "r²SCAN", "program": "dft", "energy_above_hull_meV_per_atom": 47, "magnetic_order": "none"}, "notes_on_the_results": {"notes": ["Of the sites that DFT relaxed, the cheapest is O1.", "Relaxing moves the nearest atoms: 1 Mg by 0.06 Å outwards; 3 Zn by 0.24 Å inwards. The distances that shorten by 0.4 Å or more, to under 3.6 Å, are 3 Zn–Zn from 3.22 to 2.80 Å.", "The crystal's gap in r²SCAN is 2.03 eV, and the vacancy leaves 2.0 electrons in it, about 0.5 eV above the valence band.", "A learned potential (PET-OMat) gave DFT its first guesses, and found no other low minimum by pushing the atoms around this vacancy. Also relaxed: O2, 0.01 eV higher (its largest move is Zn's 0.25 Å, its shortest new contact is Zn–Zn at 2.81 Å and its highest filled level lies about 0.5 eV above the valence band); O3, 0.53 eV higher (its largest move is Zn's 0.27 Å, its shortest new contact is Zn–Zn at 2.70 Å and its highest filled level lies about 0.6 eV above the valence band)."]}, "run_times": {"this_property": ["The learned potential PET-OMat, relaxations of a supercell with a vacancy (95 atoms, 3 defect positions): 56 s on 16 vCPUs (AMD EPYC).", "r²SCAN relaxation in a fixed cell, 4 runs (4 k-points, 4 steps): from 21 s (96 atoms) to 40 s (95 atoms) on 16 vCPUs (AMD EPYC), summing to 1.8 min.", "r²SCAN single point, 11 runs (95 atoms): from 16 s (4 k-points) to 51 s (16 k-points) on 16 vCPUs (AMD EPYC), summing to 5.3 min.", "r²SCAN single point, 2 runs (12 atoms): 7 s (32 k-points) and 14 s (128 k-points) on 4 vCPUs (AMD EPYC).", "Together these used 2.2 vCPU-hours.", "Its runs, timed or not, include those on the perfect crystal, but not any shared ones behind its element's energy."]}}